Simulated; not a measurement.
{"formula": "TiNbZn2", "space_group": "P4/mmm", "property": "relaxed structure and formation energy", "method": {"name": "r²SCAN", "program": "dft", "known_error": "On alloys and other crystals with few anions or none in our tests, it missed measured formation enthalpies by 0.05 eV per atom and volumes by 1.5% on average. Its competing phases and elements may have used any of our builds. Put on one zero, their energies agreed within 0.13 meV per atom in nine of ten, but about one magnetic run in fifty ended in another state."}, "notes": ["A learned potential took the relaxation's first steps, and DFT finished it. No distortion of lower symmetry was looked for, except any that an order of spins or orbitals brings, so the crystal may be unstable against one.", "The hull is built from a list of measured and predicted phases of these elements, in the same method. Most of those were relaxed by a learned potential and then loosely by DFT, which in a few left the potential's cell as it was.", "In our tests the cohesive energies of 22 transition metals missed by 0.4 eV per atom on average, and a compound carries its elements' errors in proportion.", "The states at the Fermi level are averaged over about 0.1 eV.", "The formation energy is relative to ω-Ti (lower in r²SCAN than its usual form), bcc Nb and hcp Zn.", "Our list of phases has no other structure of this formula, so none was compared."], "caution": "Some of these results are doubtful; see the notes after them.", "values": {"formation_energy_eV_per_atom": -0.195, "energy_above_hull_meV_per_atom": 31, "cohesive_energy_eV_per_atom": 3.71, "band_gap_eV": 0.0, "states_at_fermi_level_per_eV_per_atom": 0.59, "unenhanced_sommerfeld_coefficient_mJ_per_K2_per_mol_of_atoms": 1.39, "density_g_per_cm3": 7.28, "volume_Å3_per_atom": 15.49, "magnetic_order": "antiferromagnetic", "kind_of_order_is_decided_in_this_method": false, "net_moment_μB_per_formula_unit": 0.0, "dimensions_of_bonding": 3, "is_polar": false, "nearest_neighbours_Å": {"Nb–Zn": 2.79, "Ti–Zn": 2.79}, "neighbours": {"Ti": "8 Zn at 2.79 Å and 4 Nb at 2.82 Å [cuboctahedron]", "Nb": "8 Zn at 2.79 Å and 4 Ti at 2.82 Å [cuboctahedron]", "Zn": "4 Ti at 2.79 Å, 4 Nb at 2.79 Å and 4 Zn at 2.82 Å [cuboctahedron]"}, "shortest_distances_of_other_pairs_Å": {"Ti–Ti": 3.9, "Nb–Nb": 3.9}, "lowest_mixture_of_other_formulas": [{"formula": "TiZn", "space_group": "P4/mmm", "share_of_atoms": 0.5, "formation_energy_eV_per_atom": -0.263, "structure_is_by_analogy": true}, {"formula": "Nb6Zn7", "space_group": "R-3m", "share_of_atoms": 0.464, "formation_energy_eV_per_atom": -0.204, "structure_is_from": "the Materials Project"}, {"formula": "Nb", "share_of_atoms": 0.036}], "energy_above_that_mixture_meV_per_atom": 31}, "structure": {"cell": {"a": 3.983, "c": 3.904}, "sites": [["Ti", "1a", 0, 0, 0], ["Nb", "1c", 0.5, 0.5, 0], ["Zn", "2e", 0, 0.5, 0.5]], "relaxed_in": "r²SCAN", "before_relaxation": {"source": "a calculated one from the Alexandria database", "space_group": "P4/mmm", "cell": {"a": 4.014, "c": 3.927}, "sites": [["Ti", "1a", 0, 0, 0], ["Nb", "1c", 0.5, 0.5, 0], ["Zn", "2e", 0, 0.5, 0.5]]}}, "notes_on_the_results": {"notes": ["The relaxed crystal is itself among the listed phases, one from Alexandria.", "The magnetic order is undecided, since the lowest states are too close to rank with confidence. Only some starts reach its moments, and DFT often gives such a metal moments that the real one lacks, so this one's may not be real."]}, "run_times": {"relaxation_and_ground_state": ["The learned potential PET-MAD, first guess at the structure, which DFT may not use (4 atoms): 14 s on 4 vCPUs (Intel Xeon).", "r²SCAN single point, 14 runs: from 5 s (4 atoms, 490 k-points, light settings) to 20 s (8 atoms, 320 k-points, spin-polarised, light settings) on 4 vCPUs (AMD EPYC), summing to 2.2 min.", "r²SCAN single point (8 atoms, 1,764 k-points, spin-polarised): 29 s on 16 vCPUs (AMD EPYC).", "r²SCAN relaxation (4 atoms, 588 k-points, 6 steps): 11 s on 4 vCPUs (AMD EPYC).", "r²SCAN relaxation, 3 runs: from 8 s (4 atoms, 3,380 k-points, 4 steps) to 54 s (8 atoms, 1,764 k-points, spin-polarised, 4 steps) on 16 vCPUs (AMD EPYC), summing to 73 s.", "r²SCAN single point with band energies (8 atoms, 1,764 k-points, bands at 296 k-points, spin-polarised): 36 s on 16 vCPUs (AMD EPYC).", "Together these used 47 vCPU-minutes."]}}